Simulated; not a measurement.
{"formula": "SrLaCoO4", "space_group": "I4mm", "property": "spin–orbit splittings at the band edges", "method": {"name": "r²SCAN with spin–orbit coupling", "program": "dft", "known_error": "In our tests on 11 semiconductors with no atom heavier than tellurium, r²SCAN's split-off energies were typically 5% under the measured ones (in Carrier and Wei, arXiv:cond-mat/0403409), while its gaps are usually too narrow, and its spin splittings have had only one test against measurement (Sakano et al., arXiv:1205.3005)."}, "notes": ["The bands, and so the gap, were made self-consistent with spin–orbit coupling, with no atom moved.", "Coordinates of k are in the reciprocal axes of the conventional cell.", "The remaining notes are on the crystal's structure and ground state.", "In a compound of low-spin Fe, Co or Ni without moments, the gap in r²SCAN+U can be too wide as well as too narrow."], "structure": {"cell": {"a": 3.801, "c": 12.308}, "sites": [["Sr", "2a", 0, 0, 0], ["La", "2a", 0, 0, 0.2796], ["Co", "2a", 0, 0, 0.6351], ["O", "2a", 0, 0, 0.4755], ["O", "2a", 0, 0, 0.7988], ["O", "4b", 0, 0.5, 0.1454]], "relaxed_in": "r²SCAN+U (U = 2.3 eV on Co)", "starting_structure": "a calculated one from the Materials Project"}, "values": {"r²SCAN_gap_without_the_coupling_eV": 0.4, "r²SCAN_gap_with_the_coupling_eV": 0.39, "valence_top_at": "near k = (0.49, 0.47, 0.5)", "conduction_bottom_at": "Γ", "valence_spin_splitting_meV": 9, "conduction_spin_splitting_meV": 0, "conduction_spin_splitting_coefficient_α_eV_Å": "under 0.05"}, "ground_state": {"method": "r²SCAN+U", "program": "dft", "energy_above_hull_meV_per_atom": 6, "magnetic_order": "none"}, "notes_on_the_results": {"notes": ["Without the coupling, the valence edge at the zone-boundary point k = (0.5, 0.5, 0.5) has three levels within 96 meV. With it, the second pair of levels there lies 92 meV lower than the first, and the third 118 meV lower. The closest fit to one threefold level has a split-off energy of 48 meV, with the reverse of the coupling's sign in p orbitals. That doesn't count as a value, since unrelated levels can fit so small an energy by chance.", "Without the coupling, the conduction edge isn't a threefold level that lies clear of the other bands, so it gets no split-off energy.", "Spins at the valence edge: the band's two branches lie 9.0 meV apart. The edge is a valley away from the k-points at which time reversal makes them meet, so it has no linear coefficient. Of such points the band comes nearest to the edge at the zone-boundary point k = (0.5, 0.5, 0), 28 meV lower, near which its branches part by 2αk, with α of 0.17 eV Å along [1 −1 0], 0.08 along [1 1 0], and next to nothing at right angles to both.", "Spins at the conduction edge: the band's two branches lie within 1 meV of each other. Near Γ they have no splitting that is linear in k, or one with a coefficient under 0.05 eV Å. The fit gives about 0.048, which is too small to be resolved here.", "The remaining notes are on the crystal's structure and ground state.", "The crystal's relaxation began in space group Aea2 with 14 atoms in the primitive cell, and ended within 0.03 Å of the higher symmetry of space group I4mm.", "The crystal lies 6 meV per atom above another structure of this formula, one from our own calculations in space group C2/m."]}, "run_times": {"this_property": ["r²SCAN single point, 3 runs: from 10 s (7 atoms, 400 k-points) to 18 s (14 atoms, 200 k-points) on 4 vCPUs (AMD EPYC), summing to 41 s.", "r²SCAN single point with band energies, 2 runs (7 atoms, 243 k-points): 8 s (bands at 18 k-points) and 12 s (bands at 128 k-points) on 4 vCPUs (AMD EPYC).", "r²SCAN+SOC single point with band energies (7 atoms, 147 k-points, with a search for the band edges over many further k-points): 19 s on 16 vCPUs (AMD EPYC).", "Together these used 9.1 vCPU-minutes."]}}